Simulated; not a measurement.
{"formula": "RbVS3", "space_group": "Cmc2_1", "property": "electric field gradients and quadrupole couplings", "method": {"name": "r²SCAN+rVV10", "program": "dft", "known_error": "In our tests on 74 crystals, 83 quadrupole couplings of various elements lay typically 10% from the measured ones, and within 25% four times in five, though small ones can be far off."}, "notes": ["The gradients are for atoms at rest. Vzz is the tensor's principal value of largest size. A coupling is the size of eQVzz/h, for the isotope's tabulated quadrupole moment Q (Stone, IAEA, INDC(NDS)-0833, 2021). A site's number counts its element's sites in the structure's order."], "caution": "Some of these results are doubtful; see the notes after them.", "values": {"sites": {"Rb": {"Vzz_1e21_V_per_m2": 1.34, "asymmetry": 0.6, "isotope": "87Rb", "quadrupole_coupling_size_MHz": 4.32, "highest_NQR_line_MHz": 2.29}, "V": {"Vzz_1e21_V_per_m2": -2.53, "asymmetry": 0.5, "Vzz_axis": "along a", "isotope": "51V", "quadrupole_coupling_size_MHz": 3.18, "highest_NQR_line_MHz": 0.664}, "S1": {"Vzz_1e21_V_per_m2": 3.53, "asymmetry": 0.06, "isotope": "33S", "quadrupole_coupling_size_MHz": 5.93, "highest_NQR_line_MHz": 2.97}, "S2": {"Vzz_1e21_V_per_m2": 6.31, "asymmetry": 0.98, "isotope": "33S", "quadrupole_coupling_size_MHz": 10.6, "highest_NQR_line_MHz": 6.08}}}, "structure": {"cell": {"a": 6.931, "b": 12.344, "c": 5.811}, "sites": [["Rb", "4a", 0, 0.178, 0], ["V", "4a", 0, 0.4631, 0.3517], ["S", "4a", 0, 0.3079, 0.4945], ["S", "8b", 0.2285, 0.4491, 0.0397]], "relaxed_in": "r²SCAN+rVV10", "starting_structure": "a calculated one from the Open Quantum Materials Database"}, "ground_state": {"method": "r²SCAN+rVV10", "program": "dft", "energy_above_hull_meV_per_atom": 37, "magnetic_order": "none"}, "notes_on_the_results": {"notes": ["By Löwdin's projections, V's d orbitals hold 3.71 electrons, and dxy + dx²−y² − (dxz + dyz)/2 − dz² is +0.03, with z along the axis of Vzz. These counts move charge from anions to cations, so they compare only between sites with like neighbours, and to about 0.03 electron. A positive imbalance makes Vzz more positive, but uneven p orbitals, which aren't counted, often outweigh it.", "Where the asymmetry is near 1, Vzz's sign and axis say little.", "The remaining notes are on the crystal's structure and ground state.", "The crystal's relaxation moved far from the starting structure.", "At its size, the gap in r²SCAN+rVV10 is typically 20 to 40% too narrow, by our tests, and can be under half the real one."]}, "run_times": {"this_property": ["r²SCAN+rVV10 single point with electric field gradients (10 atoms, 160 k-points): 34 s on 4 vCPUs (Intel Xeon).", "r²SCAN+rVV10 single point (10 atoms, 160 k-points): 39 s on 4 vCPUs (Intel Xeon).", "Together these used 4.9 vCPU-minutes."]}}